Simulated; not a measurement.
{"formula": "ScVF7", "space_group": "Cmcm", "property": "effective masses", "method": {"name": "r²SCAN+U without spin–orbit coupling or phonons, as the bare bands' conductivity masses, averaged over each edge's carriers at 300 K", "program": "The DFT code and BoltzTraP2 26.3.1", "known_error": "We have no test on magnets or on bands as narrow as its electrons' and holes', whose masses depend strongly on the functional and the U, and whose real carriers often hop as small polarons."}, "notes": ["A carrier's mass is the harmonic mean over directions.", "The distance to the next band is the least at one k-point, among the states within 0.1 eV of the edge.", "The masses are averaged over magnetic domains.", "The moments are held in their order, which a real crystal may have lost at 300 K. Another order, even of nearly the same energy, can halve or double a heavy mass.", "Values are capped at 50 mₑ. A heavier mass is only rough, and the interpolation's noise can make it far too light.", "These masses can depend strongly on the U, and with the same U two codes differed by a quarter in one of our tests. Real carriers in such a crystal may hop as small polarons, which are left out.", "The remaining notes are on the crystal's structure and ground state.", "In our tests on five chlorides and bromides, the gap in r²SCAN with a U was up to 1.5 eV too narrow. We have tested no fluoride, whose gap may be several eV too narrow.", "r²SCAN+U can choose the wrong magnetic order, or give one to a crystal that really has none.", "A U can give moments to a compound with one d electron that really has none, as it does the metal SrVO₃, and VO₂, whose ions really pair."], "caution": "Some of these results are doubtful; see the notes after them.", "values": {"electron_mass_mₑ": "over 50", "electron_masses_by_direction_mₑ": {"along a": "over 50", "along c": "over 50", "along b": "over 50"}, "electron_density_of_states_mass_mₑ": 25, "effective_density_of_conduction_states_at_300_K_per_cm3": 3.1e+21, "distance_to_the_next_conduction_band_of_its_spin_eV": 0.0, "hole_mass_mₑ": "over 50", "hole_masses_by_direction_mₑ": {"along c": "over 50", "along a": "over 50", "along b": "over 50"}, "hole_density_of_states_mass_mₑ": 35, "effective_density_of_valence_states_at_300_K_per_cm3": 5.2e+21, "distance_to_the_next_valence_band_of_its_spin_eV": 0.0}, "structure": {"cell": {"a": 5.653, "b": 15.289, "c": 5.296}, "sites": [["Sc", "4c", 0, 0.1009, 0.25], ["V", "4c", 0, 0.3652, 0.25], ["F", "4a", 0, 0, 0], ["F", "4c", 0, 0.2466, 0.25], ["F", "4c", 0, 0.4788, 0.25], ["F", "16h", 0.2359, 0.3624, 0.5007]], "relaxed_in": "r²SCAN+U (U = 1 eV on V)", "starting_structure": "a guess, made by putting other elements into another crystal's structure, and relaxing or resizing it with learned potentials"}, "ground_state": {"method": "r²SCAN+U", "program": "dft", "energy_above_hull_meV_per_atom": 0, "magnetic_order": "antiferromagnetic"}, "notes_on_the_results": {"notes": ["Electrons: 53 mₑ along a, 60 along c and 160 along b, with a harmonic mean of 72. Their density-of-states mass, with all bands and valleys, is 24.9 mₑ. At the edge's own wavevector, the next band of its spin lies 0.06 eV higher. Among the states within 0.1 eV of the edge, that vertical distance falls to zero.", "Holes: 56 mₑ along c, 110 along a and 18000 along b, with a harmonic mean of 110. Their density-of-states mass, with all bands and valleys, is 35.0 mₑ. At the edge's own wavevector, the next band of its spin lies 0.01 eV lower. Among the states within 0.1 eV of the edge, that vertical distance falls to zero.", "The gap of these bands, 1.71 eV, is well under HSE06's, 3.66, but HSE06 can overstate the gaps of such compounds, so either may be the nearer.", "The magnetic cell is twice as large as the crystal's primitive cell. That folds the bands, so the next band can be the same one, brought from another wavevector.", "A check of the slopes at some points suggests that the interpolation makes the electrons about 12% too heavy.", "The remaining notes are on the crystal's structure and ground state.", "The crystal's relaxation began in space group P2_1/m with 18 atoms in the primitive cell, and ended within 0.03 Å of the higher symmetry of space group Cmcm."]}, "run_times": {"this_property": ["r²SCAN+U single point with band energies, 5 runs (36 atoms, 105 k-points, spin-polarised): from 44 s (bands at 2 k-points) to 5.4 min (bands at 320 k-points) on 16 vCPUs, summing to 12 min.", "BoltzTraP2, band interpolation and Boltzmann transport (36 atoms, 12 bands, 90 irreducible k-points): 6 s on 4 vCPUs (AMD EPYC).", "Together these used 3.1 vCPU-hours."]}}